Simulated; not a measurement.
{"subject": "Segregation of Al in place of Cu to the coincidence interface of Al-terminated θ-CuAl2(001) with Ti(0001)", "series": ["Guests in place of Cu at the coincidence interface of Al-terminated θ-CuAl2(001) with Ti(0001), in which the guest changes", "Al in place of Cu at the interfaces of CuAl2 (θ phase), in which the other material or the faces that meet changes"], "method": "Plane-wave PAW r²SCAN, at a cutoff of 450 eV, with no spin–orbit coupling, zero-point energy or entropy. The periodic cell has 150 sites and one guest for every 1.08 nm² of the interface, 8.5 Å from its images. Its size is fixed, and its second interface, whose atoms are held, is 12.4 Å away across the CuAl2. The learned potential PET-MAD proposed forms at the interface from 38 starts. r²SCAN relaxed 7 of those forms, mostly the likeliest to be lowest. The perfect crystal, in a cell of 96 sites, was searched likewise. A guest beside a vacancy wasn't tried, and a large one may lie lower there. Nor was it tried on the sites of the Ti or inside that, where it may lie lower. Relaxations ran to 0.015 eV/Å, looser than the program's default, on 4 k-points with a Gaussian smearing of 0.25 eV. Each energy is a single point on 26 k-points, at a smearing of 0.15 eV, with a search for lower electronic states, extrapolated to no smearing. In those the program solves a few k-points and interpolates to the rest, which isn't its default, and the search's trials take a coarser mesh. The other cells' meshes are about as dense. The other methods are such single points on r²SCAN's lowest structures, scaled to their own volume of CuAl2: PBEsol (360 eV, lengths × 1.0011) and RPBE (360 eV, lengths × 1.0199). Neighbours are an element's atoms up to 1.25 times as far as its nearest. A Bader charge is left out where the program warned that the basins are ill-defined. A segregation energy is a form's energy less that of the guest's lowest form in the perfect crystal, so a negative one means that the interface binds it. Whether the guest would dissolve or precipitate isn't tested.", "known_errors": "In our tests on 6 cases at interfaces, twice the area moved the lowest segregation energy by 0.04 eV on average (8% of the mean size, and at most 0.11 eV), and the change in the work of separation by 0.07 eV on average (8% of the mean size, and at most 0.18 eV). Harder searches on other potentials found a form over 0.05 eV lower, in the bulk or at the interface, in none of 20 random cases, and on the faces in 4 of 20. None of those tests had a compound wire or SiO2. ", "lab_check": "Too few measurements could be compared to pass or fail our segregation energies at interfaces. Against the only one, a loosely measured enthalpy at Al's interface with Al₂O₃, r²SCAN bound the guest too weakly, by 57% of the measured size.", "clean_interface": {"method": "r²SCAN", "surface_cells_of_wire_and_partner": [3, 15], "angle_between_their_shortest_lattice_vectors_deg": 15.0, "wire_strain_percent": 0, "partner_principal_strains_percent": [0.1, -3.6], "wire_thickness_A": 12.4, "partner_thickness_A": 9.3, "wire_atoms_in_a_full_layer": 18, "wire_atoms_added_at_the_interface": 0, "wires_outer_layers": [{"atoms": 18, "spacing_from_the_partners_first_layer_A": 2.48}], "pairs_across_the_interface": {"Al-Ti": {"shortest_A": 2.63, "within_3.37_A": {"pairs_per_nm2": 43.5, "mean_A": 2.87}}, "Cu-Ti": {"shortest_A": 2.8, "within_3.5_A": {"pairs_per_nm2": 5.6, "mean_A": 2.9}}}, "work_of_separation_J_m2": 3.29, "parted_face": "The faces keep the interface's own arrangement or number of atoms, so they aren't both perfect.", "work_of_adhesion_against_a_perfect_face_J_m2": 3.26, "work_of_parting_one_layer_within_the_wire_J_m2": 2.17, "partner": "Every layer of it has distorted, by 0.51 to 0.76 Å.", "doubts": ["Some of these results are doubtful; see the notes after them."], "found_by": "learned potentials' searches over translations and the number of the wire's formula units, with the lowest forms relaxed in r²SCAN. The orientation and termination were chosen, and the interface was kept sharp.", "notes_on_the_results": {"doubts": ["It has an electronic state 0.10 eV a cell below the one in which it was relaxed."]}}, "doubts": ["Some of these results are doubtful; see the notes after them."], "in_the_perfect_crystal": [{"form": "in place of Cu", "r²SCAN": {"site_without_the_guest": {"neighbours": "2 Cu at a mean 2.40 Å and 8 Al at a mean 2.56 Å", "Voronoi_volume_A3": 12.1}, "guest_to_neighbours_A": {"Cu": [2.37, 2.37], "Al": [2.66, 2.66, 2.66, 2.66, 2.66, 2.67, 2.67, 2.67]}, "guest_Voronoi_volume_A3": 13.3, "largest_move_of_the_host_A": 0.11, "guest_Bader_charge_e": 0.18, "guest_Hirshfeld_moment_muB": 0.0}, "PBEsol": {"guest_Hirshfeld_moment_muB": 0.0}, "RPBE": {"guest_Hirshfeld_moment_muB": 0.0}}], "at_the_interface": [{"form": "off its site, 1.1 Å from the plane, with one Cu site left empty 2.1 Å away", "such_places_per_nm2": 0.93, "r²SCAN": {"site_without_the_guest": {"neighbours": "8 Al at a mean 2.57 Å, 1 Cu at a mean 2.51 Å and 1 Ti at a mean 2.92 Å", "Voronoi_volume_A3": 13.2}, "guest_off_that_site_A": 2.09, "guest_to_neighbours_A": {"Al": [2.6, 2.61, 2.61, 2.64, 3.0], "Ti": [2.63, 2.78, 2.82, 3.07], "Cu": [2.75]}, "guest_Voronoi_volume_A3": 16.4, "largest_move_of_the_host_A": 1.64, "guest_Hirshfeld_moment_muB": 0.0, "segregation_energy_eV": -0.65}, "PBEsol": {"guest_Hirshfeld_moment_muB": 0.0}, "RPBE": {"guest_Hirshfeld_moment_muB": 0.0}}, {"form": "off its site, 1.1 Å from the plane, with one Cu site (the tightest) left empty 2.1 Å away", "such_places_per_nm2": 0.93, "r²SCAN": {"site_without_the_guest": {"neighbours": "8 Al at a mean 2.55 Å, 1 Cu at a mean 2.51 Å and 1 Ti at a mean 3.01 Å", "Voronoi_volume_A3": 13.1}, "guest_off_that_site_A": 2.1, "guest_to_neighbours_A": {"Al": [2.56, 2.6, 2.64, 2.67, 3.01], "Ti": [2.67, 2.81, 2.82, 3.05], "Cu": [2.8]}, "guest_Voronoi_volume_A3": 16.5, "largest_move_of_the_host_A": 1.61, "guest_Hirshfeld_moment_muB": 0.0, "segregation_energy_eV": -0.6}}, {"form": "in place of Cu, 2.1 Å from the plane (the roomiest site)", "such_places_per_nm2": 0.93, "r²SCAN": {"site_without_the_guest": {"neighbours": "1 Cu at a mean 2.47 Å, 8 Al at a mean 2.61 Å and 1 Ti at a mean 2.83 Å", "Voronoi_volume_A3": 13.6}, "guest_to_neighbours_A": {"Cu": [2.5], "Al": [2.68, 2.72, 2.72, 2.73, 2.76, 2.78, 2.83, 2.95], "Ti": [2.78]}, "guest_Voronoi_volume_A3": 15.9, "largest_move_of_the_host_A": 0.35, "guest_Hirshfeld_moment_muB": 0.0, "segregation_energy_eV": -0.35}}, {"form": "in place of Cu, 2.2 Å from the plane", "such_places_per_nm2": 0.93, "r²SCAN": {"site_without_the_guest": {"neighbours": "1 Cu at a mean 2.45 Å, 8 Al at a mean 2.59 Å and 1 Ti at a mean 2.80 Å", "Voronoi_volume_A3": 13.3}, "guest_to_neighbours_A": {"Cu": [2.46], "Al": [2.69, 2.7, 2.71, 2.72, 2.73, 2.75, 2.78, 2.89], "Ti": [2.77]}, "guest_Voronoi_volume_A3": 15.4, "largest_move_of_the_host_A": 0.28, "guest_Bader_charge_e": -0.07, "guest_Hirshfeld_moment_muB": 0.0, "segregation_energy_eV": -0.28}}, {"form": "in place of Cu, 2.3 Å from the plane", "such_places_per_nm2": 0.93, "r²SCAN": {"site_without_the_guest": {"neighbours": "1 Cu at a mean 2.40 Å, 8 Al at a mean 2.58 Å and 1 Ti at a mean 2.92 Å", "Voronoi_volume_A3": 13.1}, "guest_to_neighbours_A": {"Cu": [2.39], "Al": [2.57, 2.58, 2.58, 2.65, 2.71, 2.77, 2.84, 2.9, 3.17], "Ti": [2.82]}, "guest_Voronoi_volume_A3": 14.4, "largest_move_of_the_host_A": 0.25, "guest_Hirshfeld_moment_muB": 0.0, "segregation_energy_eV": -0.13}}, {"form": "in place of Cu, 2.3 Å from the plane", "such_places_per_nm2": 0.93, "r²SCAN": {"site_without_the_guest": {"neighbours": "1 Cu at a mean 2.40 Å, 8 Al at a mean 2.57 Å and 1 Ti at a mean 2.93 Å", "Voronoi_volume_A3": 13.1}, "guest_to_neighbours_A": {"Cu": [2.39], "Al": [2.56, 2.58, 2.59, 2.66, 2.74, 2.76, 2.84, 2.87, 3.15], "Ti": [2.83]}, "guest_Voronoi_volume_A3": 14.5, "largest_move_of_the_host_A": 0.26, "guest_Hirshfeld_moment_muB": 0.0, "segregation_energy_eV": -0.13}}], "lowest_form": {"segregation_energy_eV": {"r²SCAN": -0.65, "PBEsol": -0.62, "RPBE": -0.64}, "agreement": "The methods agree on the sign. In r²SCAN, PBEsol and RPBE the interface binds the guest. They span 0.03 eV, or 5% of the largest."}, "cohesion": {"method": "The cell is parted between its two materials by 13 Å of vacuum, with a dipole correction, and relaxed. The change in the work of separation is the guest's energy on the faces less that in its lowest form at the interface (Rice and Wang's measure), so a positive one strengthens it and a negative one embrittles it. This is ideal brittle parting, with no plasticity, and it matters only as far as the guest gathers there. r²SCAN relaxed 4 of the potential's forms on the faces. The two materials stay joined at the cell's second interface.", "lab_check": "This sort missed its lab check, of the sign of a guest's effect on adhesion. With the guest in the lowest form that counted on either face, r²SCAN (in some cases r²SCAN+rVV10) had the right sign in 12 of 13 cases where it lowers a measured adhesion, and in 6 of 11 where it raises one (3 of 11 before we found values on oxides' faces unsound, and stopped counting them). With the guest kept on the wire's face those were 9 of 13 and 9 of 11. Most of the measurements are loose, and a bare face can be far more reactive than a real one.", "doubts": ["Some of these results are doubtful; see the notes after them."], "with_the_guest_on_the_face_of_the_wire": {"form": "in place of Cu, 0.6 Å beneath the outermost plane of the face of CuAl2, though open to the vacuum", "r²SCAN": {"site_without_the_guest": {"neighbours": "1 Cu at a mean 2.46 Å and 8 Al at a mean 2.54 Å", "Voronoi_volume_A3": 13.9}, "guest_off_that_site_A": 0.31, "guest_to_neighbours_A": {"Cu": [2.58], "Al": [2.62, 2.63, 2.65, 2.66, 2.78, 2.79, 2.79, 2.81]}, "largest_move_of_the_host_A": 0.34, "guest_Hirshfeld_moment_muB": 0.0, "change_in_work_function_eV": -0.03}, "PBEsol": {"guest_Hirshfeld_moment_muB": 0.0}, "RPBE": {"guest_Hirshfeld_moment_muB": 0.0}, "change_in_work_of_separation_eV_per_guest": {"PBEsol": 0.62, "RPBE": 0.46}, "at_this_coverage": {"r²SCAN": {"J_m2": 0.05, "percent_of_the_clean_work": 1.4}}}, "with_the_guest_on_the_face_of_the_other_material": {"form": "1.5 Å beyond the outermost plane of the face of Ti, with one Cu site left empty on the other face", "r²SCAN": {"site_without_the_guest": {"neighbours": "8 Al at a mean 2.54 Å and 1 Cu at a mean 2.47 Å", "Voronoi_volume_A3": 13.8}, "guest_to_neighbours_A": {"Ti": [2.44]}, "largest_move_of_the_host_A": 0.43, "guest_Hirshfeld_moment_muB": 0.19, "change_in_work_function_eV": -0.06, "segregation_energy_eV": -0.33}, "PBEsol": {"guest_Hirshfeld_moment_muB": 0.02}, "RPBE": {"guest_Hirshfeld_moment_muB": 0.05}, "change_in_work_of_separation_eV_per_guest": {"r²SCAN": 0.32, "PBEsol": 0.76, "RPBE": 0.67}, "at_this_coverage": {"r²SCAN": {"J_m2": 0.05, "percent_of_the_clean_work": 1.4}}, "agreement": "The methods agree on the sign. In r²SCAN, PBEsol and RPBE it raises the work of this parting, which isn't the easiest. They span 0.44 eV, or 58% of the largest."}, "notes_on_the_results": {"doubts": ["In r²SCAN, PBEsol and RPBE, on the faces, the cell without the guest is magnetic, and the guest can change its moments.", "The clean CuAl2 parts more easily within itself, so this isn't where the joint would break, and its own atoms may also gain by staying on the other face.", "So its faces are metastable, and the value of a guest that disturbs them is unsure by up to about 0.3 eV."]}}, "structure": {"about": "The lowest form at the interface, relaxed in r²SCAN, in Å, from the guest outwards. The interface is normal to z.", "cell": [[6.001, 6.001, 0.0], [-12.001, 6.001, 0.0], [-1.724, -0.366, 21.631]], "atoms": "Al 0.00 0.00 0.00; Al 2.00 -1.65 -0.07; Al -1.65 2.00 0.20; Al 0.45 0.19 -2.56; Ti 0.45 -1.51 2.11; Al 0.81 2.51 0.21; Cu 2.37 0.95 -1.02; Ti -0.32 1.31 2.44; Ti -2.27 -0.44 1.61; Al -2.21 -0.79 -1.87; Ti 2.34 0.81 1.81; Al -1.52 2.13 -2.47; Al -0.07 -3.60 -0.01; Cu -3.53 1.16 -1.03; Al -2.61 -2.90 0.11; Al 1.45 -2.67 -2.56; Cu -0.59 -1.82 -3.53; Cu -0.68 4.12 -1.06; Al 3.53 -0.88 -2.34; Al 1.60 3.29 -2.36; Al 4.34 -0.28 0.26; Cu 2.51 1.16 -3.48; Ti -1.49 -3.42 2.61; Ti 3.37 -1.98 2.47; Ti -3.46 2.28 2.09; Al -4.58 -0.91 0.08; Ti 1.01 -0.01 4.59; Ti -0.95 4.26 1.76; Ti -1.21 -1.44 4.34; Ti 1.96 -4.02 1.69; Al -1.51 0.18 -4.72; Ti -2.37 0.99 4.32; Al 1.52 -0.92 -4.76; Cu -3.51 1.07 -3.52; Cu 2.31 -4.45 -1.13; Al -3.56 3.75 -0.13; Al 4.09 -3.17 0.14; Al 0.45 2.12 -4.70; Ti -4.06 -2.36 2.35; Ti 1.30 -2.63 4.37; Ti 0.03 3.29 4.34; Al 4.41 2.28 -2.29; Cu -0.56 4.17 -3.52; Ti 2.54 2.14 4.50; Ti -4.92 0.05 2.69; Ti 3.75 -0.19 4.36; Al -5.60 1.63 0.09; Al -5.53 0.13 -2.33; Al -4.44 3.13 -2.56; Al -2.61 -2.76 -4.70; Al 0.37 -3.87 -4.78; Cu 5.76 -1.87 -1.12; Cu -0.58 -1.80 -5.96; Al -2.62 5.16 -2.41; Al -2.60 3.18 -4.77; Ti 5.80 0.43 2.42; Ti -3.81 -1.25 4.93; Cu 2.43 -4.81 -3.53; Al 3.43 -2.79 -4.72; Cu 2.46 1.16 -5.87; Al 4.57 -3.95 -2.41; Ti -2.64 3.62 4.76; Al 4.53 0.20 -4.72; Al -4.50 -0.90 -4.74; Ti -3.57 5.06 2.43; Ti 6.08 -2.18 1.69; Ti -0.48 1.48 6.50; Al 6.32 0.33 -2.45; Cu 5.49 -1.87 -3.52; Ti -4.83 2.14 4.39; Cu -3.50 1.09 -5.96; Al 7.03 -0.08 0.14; Ti 2.43 -5.06 4.34; Al 0.56 0.12 -7.11; Cu -0.51 4.12 -5.92; Ti 0.48 -1.72 7.01; Ti -2.00 -0.58 6.93; Ti 3.10 -2.04 6.38; Ti 2.72 0.57 6.88; Ti 4.52 -3.51 4.76; Al -1.42 2.07 -7.02; Ti -1.70 -3.22 6.67; Al -5.58 2.04 -4.77; Ti -7.25 1.37 2.31; Ti 6.21 -1.35 4.41; Ti 1.66 2.98 6.98; Ti 5.79 1.31 5.02; Al -2.58 -0.92 -7.28; Al 1.45 -2.83 -7.12; Ti -3.12 1.82 6.97; Al 3.44 -1.02 -7.00; Cu 2.44 -4.84 -5.92; Al 1.50 3.07 -7.32; Al -8.09 0.10 0.10; Ti -0.82 4.12 6.92; Cu 5.49 -1.86 -5.91; Ti 1.65 -4.18 6.96; Ti -7.10 -0.25 4.41; Ti -5.29 0.34 6.47; Al 4.50 2.15 -6.98; Cu -0.43 -1.81 -8.40; Cu 2.67 0.90 -8.22; Ti 5.24 -0.58 7.00; Al -7.50 0.22 -4.72; Al -4.48 3.15 -7.06; Al 7.53 -0.89 -4.74; Ti 0.64 0.12 8.96; Al -5.58 0.19 -7.12; Al -2.56 5.16 -7.05; Cu -3.48 1.25 -8.39; Al 4.48 -3.89 -7.05; Cu -0.63 4.16 -8.30; Ti -4.06 5.15 6.63; Al -0.77 0.80 -9.28; Ti -5.64 3.02 6.84; Ti -1.41 -2.02 9.18; Ti 3.25 -0.96 8.92; Al 6.41 0.17 -7.11; Ti 0.07 2.85 9.17; Ti -4.10 -1.00 8.68; Ti -2.11 0.85 9.60; Cu 2.41 -4.80 -8.31; Ti -0.45 -4.63 8.81; Ti 1.32 -2.75 9.55; Ti -2.91 3.75 8.87; Ti 2.84 1.74 9.54; Cu 5.46 -1.89 -8.31; Cu 1.17 -0.55 -10.13; Ti 4.31 -3.44 8.70; Ti -5.01 1.59 8.93; Al -4.44 -0.98 -9.42; Ti -7.89 0.62 6.93; Al 1.01 -3.05 -10.08; Al 1.98 1.86 -10.23; Cu 4.56 2.06 -9.42; Al -1.72 -1.64 -10.46; Al 3.69 -0.39 -10.12; Al -2.26 2.93 -10.24; Ti 2.43 -5.54 9.12; Cu -2.91 0.52 -10.62; Cu 0.10 3.44 -10.50; Al 4.29 -3.65 -9.79; Ti 6.38 -1.70 9.61; Al -4.90 2.12 -10.38; Ti -6.85 -0.49 9.45; Al -1.41 5.50 -10.23; Cu 2.54 -5.03 -10.62; Al 7.85 -1.24 -9.23; Al 6.21 0.47 -10.48; Cu 5.67 -1.90 -10.65"}, "notes_on_the_results": {"doubts": ["In r²SCAN, at the interface, the cell without the guest is magnetic, which may be an artefact."]}, "run_times": ["relaxations with the learned potential PET-MAD, which propose the guest's sites, 3 runs (96 to 150 atoms): 76 to 417 s each on 16 vCPUs (AMD EPYC, Intel Xeon).", "r²SCAN relaxation, 13 runs (96 to 150 atoms): 84 to 1,306 s each on 8 vCPUs (AMD EPYC, Intel Xeon).", "r²SCAN single point, with a search for lower electronic states, in the DFT code, 2 runs (96 atoms): 283 to 375 s each on 8 vCPUs (AMD EPYC).", "PBEsol stresses of the perfect crystal, for its lattice, in the DFT code (6 atoms): 51 s on 16 vCPUs (AMD EPYC).", "PBEsol single point, with a search for lower electronic states, in the DFT code, 2 runs (96 atoms): 139 to 158 s each on 8 vCPUs (AMD EPYC).", "RPBE stresses of the perfect crystal, for its lattice, in the DFT code (6 atoms): 49 s on 16 vCPUs (AMD EPYC).", "RPBE single point, with a search for lower electronic states, in the DFT code, 2 runs (96 atoms): 138 to 153 s each on 8 vCPUs (AMD EPYC).", "r²SCAN single point, with a search for lower electronic states, in the DFT code (150 atoms): 2,812 s on 16 vCPUs (AMD EPYC).", "r²SCAN single point, with a search for lower electronic states, in the DFT code (150 atoms): 3,027 s on 32 vCPUs (Intel Xeon).", "r²SCAN single point, with a search for lower electronic states, in the DFT code, 6 runs (150 atoms): 48 to 114 s each on one H200.", "PBEsol single point, with a search for lower electronic states, in the DFT code, 3 runs (150 atoms): 28 to 34 s each on one H100.", "PBEsol single point, with a search for lower electronic states, in the DFT code (150 atoms): 480 s on 16 vCPUs (AMD EPYC).", "RPBE single point, with a search for lower electronic states, in the DFT code, 3 runs (150 atoms): 33 to 39 s each on one H100.", "RPBE single point, with a search for lower electronic states, in the DFT code (150 atoms): 1,180 s on 16 vCPUs (Intel Xeon).", "r²SCAN relaxation (150 atoms): 1,210 s on 16 vCPUs (AMD EPYC).", "r²SCAN relaxation, 8 runs (150 atoms): 41 to 61 s each on one H100.", "r²SCAN single point, with a search for lower electronic states, in the DFT code, 4 runs (150 atoms): 75 to 508 s each on one H100.", "PBEsol single point, with a search for lower electronic states, in the DFT code (150 atoms): 78 s on one H200.", "RPBE single point, with a search for lower electronic states, in the DFT code (150 atoms): 129 s on one H200."]}